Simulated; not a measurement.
{"formula": "Rh3PdB2", "space_group": "C2/m", "property": "relaxed structure and formation energy", "method": {"name": "r²SCAN", "program": "dft", "known_error": "On alloys and other crystals with few anions or none in our tests, it missed measured formation enthalpies by 0.05 eV per atom and volumes by 1.5% on average. Its competing phases and elements may have used any of our builds. Put on one zero, their energies agreed within 0.13 meV per atom in nine of ten, but about one magnetic run in fifty ended in another state."}, "notes": ["A learned potential took the relaxation's first steps, and DFT finished it. No distortion of lower symmetry was looked for, except any that an order of spins or orbitals brings, so the crystal may be unstable against one.", "The hull is built from a list of measured and predicted phases of these elements, in the same method. Most of those were relaxed by a learned potential and then loosely by DFT, which in a few left the potential's cell as it was.", "In our tests the cohesive energies of 22 transition metals missed by 0.4 eV per atom on average, and a compound carries its elements' errors in proportion.", "The states at the Fermi level are averaged over about 0.1 eV.", "A label such as Rh1 counts that element's sites, in the structure's order.", "The formation energy is relative to fcc Rh, fcc Pd (ferromagnetic in r²SCAN, unlike the real metal; the moments lower that metal by about 10 meV per Pd atom) and α-rhombohedral B.", "Our list of phases has no other structure of this formula, so none was compared."], "structure": {"cell": {"a": 12.146, "b": 3.269, "c": 8.219, "beta": 116.69}, "sites": [["Rh", "4i", 0.0705, 0, 0.1823], ["Rh", "4i", 0.179, 0, 0.5474], ["Rh", "4i", 0.2906, 0, 0.9115], ["Pd", "4i", 0.435, 0, 0.2992], ["B", "4i", 0.1182, 0, 0.9335], ["B", "4i", 0.3694, 0, 0.6358]], "relaxed_in": "r²SCAN", "before_relaxation": {"source": "a calculated one from the Alexandria database", "space_group": "C2/m", "cell": {"a": 12.308, "b": 3.272, "c": 8.337, "beta": 117.21}, "sites": [["Rh", "4i", 0.0708, 0, 0.1818], ["Rh", "4i", 0.1786, 0, 0.5475], ["Rh", "4i", 0.2913, 0, 0.9123], ["Pd", "4i", 0.4361, 0, 0.2991], ["B", "4i", 0.118, 0, 0.9286], ["B", "4i", 0.3688, 0, 0.6363]]}}, "values": {"formation_energy_eV_per_atom": -0.297, "energy_above_hull_meV_per_atom": 38, "cohesive_energy_eV_per_atom": 5.76, "band_gap_eV": 0.0, "states_at_fermi_level_per_eV_per_atom": 0.6, "unenhanced_sommerfeld_coefficient_mJ_per_K2_per_mol_of_atoms": 1.42, "density_g_per_cm3": 9.95, "volume_Å3_per_atom": 12.15, "magnetic_order": "none", "dimensions_of_bonding": 3, "is_polar": false, "nearest_neighbours_Å": {"Rh–B": 2.05, "Pd–B": 2.19}, "neighbours": {"Rh1": "4 B (1 at 2.05, 2 at 2.11 and 1 at 2.36 Å), 4 Rh (1 at 2.68 and 3 at 2.70 Å) and 2 Pd at 2.78 Å [RhB₄ tetrahedron, uneven bonds, angles 101 to 118°]", "Rh2": "3 B (1 at 2.09 and 2 at 2.12 Å), 4 Rh (1 at 2.67, 1 at 2.68 and 2 at 2.73 Å) and 2 Pd at 2.78 Å", "Rh3": "3 B (2 at 2.06 and 1 at 2.18 Å), 5 Rh (2 at 2.66, 1 at 2.67 and 2 at 2.70 Å) and 3 Pd (1 at 2.86 and 2 at 2.99 Å) [1 more B at 2.83 Å]", "Pd": "3 B (1 at 2.19 and 2 at 2.37 Å), 7 Rh (4 at 2.78, 1 at 2.86 and 2 at 2.99 Å) and 1 Pd at 2.95 Å", "B1": "5 Rh at 2.05 to 2.36 Å and 2 Pd at 2.37 Å", "B2": "5 Rh (1 at 2.09, 2 at 2.11 and 2 at 2.12 Å) and 1 Pd at 2.19 Å [BRh₅Pd octahedron, angles 79 to 103°]"}, "lowest_mixture_of_other_formulas": [{"formula": "Rh2B", "space_group": "P2_1/m", "share_of_atoms": 0.5, "formation_energy_eV_per_atom": -0.316, "structure_is_from": "our own calculations"}, {"formula": "RhPdB", "space_group": "Fdd2", "share_of_atoms": 0.5, "formation_energy_eV_per_atom": -0.354, "structure_is_by_analogy": true}], "energy_above_that_mixture_meV_per_atom": 38}, "notes_on_the_results": {"notes": ["No lower state came from starting with parallel or opposed spins."]}, "run_times": {"relaxation_and_ground_state": ["The learned potential PET-MAD, first guess at the structure, which DFT may not use (12 atoms): 19 s on 4 vCPUs (Intel Xeon).", "r²SCAN single point, 3 runs (12 atoms): from 12 s (288 k-points, light settings) to 21 s (240 k-points, light settings) on 4 vCPUs (Intel Xeon), summing to 49 s.", "r²SCAN single point, 9 runs: from 7 s (12 atoms, 240 k-points, spin-polarised, light settings) to 21 s (12 atoms, 735 k-points) on 16 vCPUs, summing to 2.0 min.", "r²SCAN relaxation (12 atoms, 288 k-points, 7 steps): 13 s on 16 vCPUs (Intel Xeon).", "r²SCAN single point with band energies (12 atoms, 288 k-points, bands at 424 k-points): 30 s on 16 vCPUs (Intel Xeon).", "Together these used 48 vCPU-minutes."]}}